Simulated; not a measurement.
{"formula": "K2LaUTe4", "space_group": "P2/m", "property": "magnetic ground state among collinear orders", "method": {"name": "r²SCAN+rVV10", "program": "dft", "known_error": "On compounds of Ce, Yb and the actinides in our tests, it told rightly whether a magnet has a net moment or is an antiferromagnet in 29 of 41, and gave moments to 30 of 43 that have no magnetic order. Its competing phases and elements may have used any of our builds. Put on one zero, their energies agreed within 0.13 meV per atom in nine of ten, but about one magnetic run in fifty ended in another state."}, "notes": ["The moments are spins alone, and a site's is that within a sphere whose radius is about 0.4 of its atom's shortest bond.", "A label such as Te2 counts that element's sites, in the structure's order.", "The values with spin–orbit coupling rest on a further run, with no atom moved and the spins started along c. All the others leave it out. A small change in an actinide's spin doesn't show that the coupling matters little.", "A partly filled 5f shell has several states in r²SCAN, and a calculation can end in one that is up to 0.1 eV per atom above the lowest, with another gap and another ranking of the magnetic orders.", "The moments on uranium are the spins alone, without the orbital moment, which opposes the spin and is usually as large or larger. The real moments on uranium, and their order, may be quite different, or they may vanish.", "The ground state's two gaps alone don't show whether spin–orbit coupling has inverted the bands.", "With spin–orbit coupling a gap in r²SCAN+rVV10 is usually too narrow, unless the bands are inverted, so it needn't be nearer the real one than the gap without."], "caution": "Some of these results are doubtful; see the notes after them.", "structure": {"cell": {"a": 8.044, "b": 4.643, "c": 8.521, "beta": 108.34}, "sites": [["K", "1a", 0, 0, 0], ["K", "1e", 0.5, 0.5, 0], ["La", "1f", 0, 0.5, 0.5], ["U", "1g", 0.5, 0, 0.5], ["Te", "2m", 0.2437, 0, 0.7203], ["Te", "2n", 0.264, 0.5, 0.2814]], "relaxed_in": "r²SCAN+rVV10", "starting_structure": "a calculated one from the Alexandria database"}, "values": {"magnetic_order": "ferromagnetic", "kind_of_order_is_decided_in_this_method": false, "net_moment_μB_per_formula_unit": 3.0, "magnetisation_T": 0.12, "site_moments_μB": {"U": 2.83, "Te2": -0.03}, "with_spin_orbit": {"sizes_of_spin_moments_μB": {"U": 2.66}, "net_spin_moment_μB_per_formula_unit": 2.89}, "without_it_on_the_same_k_points": {"sizes_of_spin_moments_μB": {"U": 2.83}, "net_spin_moment_μB_per_formula_unit": 3.0}}, "ground_state": {"method": "r²SCAN+rVV10", "program": "dft", "energy_above_hull_meV_per_atom": 0}, "notes_on_the_results": {"notes": ["By their coarse meshes of k-points, the list's energies can be several meV off.", "The magnetic order is undecided, since the lowest states are too close to rank with confidence. One of them has opposed spins and no net moment, and the values are for another.", "This is the lowest state found from nine collinear starts. The list's distances and energies, per U, are from rougher runs with fewer k-points, on the structure relaxed from parallel spins. With the full k-points, and relaxed only where that promised a gain, the best other state lies 0.7 meV per U higher. The gap depends on the order: in r²SCAN+rVV10 and on the same k-points, another state, with opposed spins and no net moment, has a gap that is 0.14 eV wider. The list leaves out further states, from +7.0 up.", "In r²SCAN+rVV10, a gap as narrow as this crystal's is often half the real one, or less."]}}